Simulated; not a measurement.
{"formula": "Ca3Ru2Ga9", "space_group": "Immm", "property": "orbital make-up of the electronic states", "method": {"name": "r²SCAN, with Löwdin's projections of the states", "program": "our DFT code", "known_error": "In our tests on 61 crystals, our DFT code and VASP agreed within 0.05 eV on a centre and 1 point on a share nine times in ten, but another choice of orbitals often changes a share by 10 to 60% of itself, and typically moves a centre by 0.1 eV, or by 0.3 for an early metal's d and 0.7 for a metal's p."}, "notes": ["Our DFT code projects the states on free atoms' orbitals, made orthogonal by Löwdin's method, and our own script averages over energy, so counts and shares are approximate.", "A shell's centre is the mean energy of the middle 80% of its filled states, over all its element's atoms, and its marks are the means around their 10% and 90% points. Its count includes its share of the bonds, so a formally empty shell has one too.", "Energies are from the Fermi level, and states are counted down to −12 eV, or −17 for Ga 4s and Ga 4p. A shell may have gaps between its marks, so its centre is a mean and needn't be a level. Weight in a distant band can pull a mark far out, and the centre too.", "Densities of states are of both spins, and are converged to about 5%, except beside narrow peaks and in dips. Those at the Fermi level are averaged over about 0.1 eV, so beside a steep edge they take in its tail.", "The rest of the states lies in shells that aren't named, such as most elements' outer s, or in no orbital, as between the atoms. Most metals' empty p shells aren't projected on, so their neighbours' counts and shares take in part of that weight.", "The empty d shell of Ca is projected on for the shares, and not for the counts.", "The d shell of Ca is wide enough to take in part of the neighbours' states, so its weight at the Fermi level can be too high."], "structure": {"cell": {"a": 4.218, "b": 9.503, "c": 12.629}, "sites": [["Ca", "2a", 0, 0, 0], ["Ca", "4i", 0, 0, 0.2993], ["Ru", "4h", 0, 0.179, 0.5], ["Ga", "2d", 0.5, 0, 0.5], ["Ga", "8l", 0, 0.284, 0.128], ["Ga", "8l", 0, 0.3584, 0.3437]], "relaxed_in": "r²SCAN", "starting_structure": "a calculated one from the Alexandria database"}, "values": {"filled_shells": {"Ru 4d": {"electrons_per_atom": 7.6, "centre_eV": -1.95, "lower_mark_eV": -4.2, "upper_mark_eV": -0.5}, "Ga 4s": {"electrons_per_atom": 1.1, "centre_eV": -6.8, "lower_mark_eV": -9.6, "upper_mark_eV": -2.4}, "Ga 4p": {"electrons_per_atom": 2.3, "centre_eV": -3.23, "lower_mark_eV": -7.7, "upper_mark_eV": -0.6}}, "states_at_the_fermi_level_per_eV_per_atom": 0.52, "mean_states_per_eV_per_atom_in_ranges_from_the_fermi_level": {"−1.5 to 0 eV": 0.59, "−0.3 to 0 eV": 0.44, "0 to 0.3 eV": 0.49, "0 to 1.5 eV": 0.31}, "shares_at_the_fermi_level_percent": {"Ga 4p": 43, "Ru 4d": 33, "Ca 3d": 16, "Ga 4s": 5, "the rest": 4}, "states_at_the_fermi_level_per_eV_per_atom_of_its_element": {"Ca 3d": 0.38, "Ru 4d": 1.19, "Ga 4s": 0.039, "Ga 4p": 0.34}}, "ground_state": {"method": "r²SCAN", "program": "our DFT code", "energy_above_hull_meV_per_atom": 72, "magnetic_order": "none"}, "notes_on_the_results": {"notes": ["Within 1.5 eV of the Fermi level the density of states, per eV and atom and averaged over about 0.1 eV, is highest (0.72) at −1.30 eV. Within 1.5 eV of the Fermi level it is lowest (0.19) at the upper end of that range."]}, "run_times": {"this_property": ["Our DFT code, r²SCAN single point with density of states, 2 runs (14 atoms, 9×9×9 k-mesh, 17×17×17 k-mesh for the density of states): 92 s to 2.9 min each on 16 vCPUs.", "Of these, the runs added for the analysis of the shells (methods run: r²SCAN) used 46 vCPU-minutes.", "Of these, the runs added for the analysis of the Fermi level (methods run: r²SCAN) used 25 vCPU-minutes.", "A calculation may also rest on runs that weren't added for it."]}}